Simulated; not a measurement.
{"formula": "H4B2O4", "space_group": "P2_1/c", "property": "relaxed structure and ground state", "method": {"name": "SCAN", "program": "VASP 6.6.1", "in_general": "The crystal is relaxed with density functional theory in VASP, a plane-wave PAW code, using SCAN, a meta-GGA functional, with spin. DFT starts from a learned potential's guess (PET-MAD or PET-OMat) where that lies near the starting structure, and from the starting structure too where the guess goes far. A few collinear magnetic orders are tried wherever a moment survives, and the relaxation keeps the starting symmetry unless such an order lowers it. All this is at 0 K, for perfectly ordered crystals, without zero-point energy, spin–orbit coupling, a Hubbard U or long-range dispersion forces. VASP gives the energies, forces and stresses, and our own optimiser moves the atoms and the cell, with the stress corrected for the finite cutoff."}, "notes": ["Its formula, as written here, counts as 2 formula units."], "structure": {"cell": {"a": 7.316, "b": 7.606, "c": 7.01, "beta": 115.87}, "sites": [["H", "4e", 0.0633, 0.2004, 0.0637], ["H", "4e", 0.2027, 0.5658, 0.6995], ["H", "4e", 0.3353, 0.6202, 0.3455], ["H", "4e", 0.3778, 0.1603, 0.8819], ["B", "4e", 0.0809, 0.5769, 0.0842], ["B", "4e", 0.4234, 0.0823, 0.4232], ["O", "4e", 0.057, 0.7452, 0.5578], ["O", "4e", 0.2451, 0.0554, 0.246], ["O", "4e", 0.2501, 0.523, 0.2579], ["O", "4e", 0.4763, 0.2466, 0.977]], "relaxed_in": "SCAN", "starting_structure": "a measured one from the Crystallography Open Database", "before_relaxation": {"space_group": "P2_1/c", "cell": {"a": 7.409, "b": 7.666, "c": 7.042, "beta": 116.04}, "sites": [["H", "4e", 0.048, 0.211, 0.042], ["H", "4e", 0.208, 0.546, 0.708], ["H", "4e", 0.328, 0.605, 0.334], ["H", "4e", 0.392, 0.176, 0.901], ["B", "4e", 0.08, 0.5763, 0.0839], ["B", "4e", 0.4235, 0.0816, 0.4243], ["O", "4e", 0.0537, 0.7468, 0.5591], ["O", "4e", 0.2462, 0.0551, 0.2479], ["O", "4e", 0.2498, 0.5226, 0.2543], ["O", "4e", 0.4758, 0.2485, 0.9797]]}}, "values": {"volume_Å3_per_atom": 8.77, "density_g_per_cm3": 1.7, "formation_energy_eV_per_atom": -1.448, "band_gap_eV": 5.18, "least_direct_gap_eV": 5.18, "magnetic_order": "none"}, "measured": ["Measured at an unlisted temperature: a = 7.409 Å, b = 7.666 Å, c = 7.042 Å and β = 116.04° (Baber et al., New Journal of Chemistry, 2003; COD 7050579). The relaxed volume is 2.3% smaller. In the measured cell, the relaxed fractional coordinates put every atom but H within 0.04 Å of its measured place, and every H within 0.18 Å. A measured place of H is often rough, above all where it was found with X-rays, which hardly see H and put it too near the atom that it is bonded to."], "notes_on_the_results": {"notes": ["Relaxed H₄B₂O₄ (its formula unit is taken as H₂BO₂): space group P2_1/c, 40 atoms in the primitive cell, 8.77 Å³ per atom, 1.70 g/cm³", "Neighbours: H1 has 1 O at 0.98 Å, and faces 1 O at 1.77 Å (O–H···O 162°). H2, H3 and H4 have 1 O at 0.98 to 0.99 Å, and face 1 O at 1.69 to 1.75 Å (O–H···O 161 to 166°). B1 and B2 have 2 O at 1.36 to 1.37 Å (116° apart) and 1 B at 1.71 to 1.72 Å. O1, O2, O3 and O4 have 1 H at 0.98 to 0.99 Å and 1 B at 1.36 to 1.37 Å.", "The strongest bonds, judged by their lengths, form separate H₄B₂O₄ groups, and the shortest contact between those is H–O at 1.69 Å. Between atoms other than H it is O–O at 2.66 Å.", "DFT ends in this structure both from the starting structure and from a learned potential's guess.", "Formation energy: −1.448 eV per atom, from H₂ molecules, α-rhombohedral B (space group R-3m) and O₂ molecules.", "Magnetism: no moments survive from a start with parallel spins.", "Band gap (SCAN): 5.18 eV, direct, at Γ. The valence bands are as high at a point near k = (0.1, 0, −0.28), to within 0.01 eV. Here k is in the reciprocal axes of the conventional cell."]}, "run_times": {"this_calculation": ["The learned potential PET-MAD, first guess at the structure, which DFT may not use (40 atoms): 18 s on 4 vCPUs (AMD EPYC).", "VASP, SCAN single point, 2 runs (40 atoms, 16 k-points, spin-polarised, light settings): 9.0 min each on 4 vCPUs (Intel Xeon).", "The learned potential PET-OMat, finite-difference Hessian to precondition DFT's relaxation, 3 runs (40 atoms): 19 to 24 s each on 4 vCPUs (AMD EPYC), summing to 67 s.", "VASP, SCAN relaxation, 3 runs (40 atoms): from 11 min (60 k-points, 4 steps) to 18 min (8 k-points, 16 steps) on 16 vCPUs (AMD EPYC), summing to 47 min.", "VASP, SCAN single point with band energies (40 atoms, 36 k-points, bands at 91 k-points): 13 min on 16 vCPUs (AMD EPYC).", "Together these used 17 vCPU-hours."]}}